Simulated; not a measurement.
{"formula": "ZrTa3C4", "space_group": "Pm-3m", "property": "phonon-limited electrical resistivity", "method": {"name": "Harmonic phonons and their coupling to the electrons by linear response in r²SCAN, without spin–orbit coupling, and then the Boltzmann equation, whose result our own script scales to the converged plasma energy", "program": "dft", "known_error": "In our tests it gave 0.35 to 1.6 times the measured resistivities of 37 compounds, and typically 0.85 times."}, "notes": ["The mesh of phonons stands for a supercell 16 Å wide. The electrons' smearing of 0.4 eV, with which the phonons were calculated, can hide a weak charge-density wave. For the sums over the Fermi surface, the phonons and their coupling were interpolated onto a much denser mesh.", "The wire is a square one along an edge of the cubic cell, whose walls scatter every electron diffusely. Wires in other directions may differ: in our two tests on cubic metals, they gave up to 7% more in NiAl, and about twice as much in ReO₃.", "Spin–orbit coupling is left out, which may matter with Ta.", "In our tests on 20 superconductors, λ in r²SCAN was typically 1.5 times the value inferred from experiment."], "structure": {"cell": {"a": 4.517}, "sites": [["Zr", "1a", 0, 0, 0], ["Ta", "3c", 0, 0.5, 0.5], ["C", "1b", 0.5, 0.5, 0.5], ["C", "3d", 0.5, 0, 0]], "relaxed_in": "r²SCAN", "starting_structure": "a calculated one from the Alexandria database"}, "values": {"resistivity_300K_microohm_cm": 21, "resistivity_rise_300K_percent_per_K": 0.4, "resistivity_77K_microohm_cm": 3.4, "resistivity_of_8nm_wire_along_best_of_three_axes_300K_microohm_cm": 27, "current_weighted_mean_free_path_300K_nm": 4.3, "drude_lifetime_300K_fs": 4.4, "electronic_thermal_conductivity_by_wiedemann_franz_300K_W_per_m_K": 35, "plasma_energy_eV": 7.3, "root_mean_square_fermi_speed_1e6_m_per_s": 0.91, "states_of_both_spins_at_fermi_level_per_eV_per_atom": 0.29, "electron_phonon_coupling_lambda": 0.84, "transport_electron_phonon_coupling": 1.13, "phonon_energy_below_which_half_of_the_transport_coupling_lies_meV": 14, "phonon_energy_below_which_half_of_the_resistivity_at_77K_lies_meV": 12}, "ground_state": {"method": "r²SCAN", "program": "dft", "energy_above_hull_meV_per_atom": 25, "magnetic_order": "none"}, "notes_on_the_results": {"notes": ["In μΩ cm, the resistivity is 1207 times the transport coupling, λ_tr, over the square of the plasma energy in eV, times 0.88 for how fully 300 K excites the phonons, and times 0.93 for the rest: the current favours the states that scatter least, and the bands change within kT of the Fermi level. The rise with temperature and the value at 77 K are by Ziman's formula, which at 77 K lay 10 to 80% above the full Boltzmann equation in our tests.", "The mean free path isn't scaled to the converged plasma energy, and its convergence with the mesh for the Fermi surface wasn't checked. With an eighth of the points on the mesh for the Fermi surface, the resistivity comes out 3% lower, and the wire's differs by 3%. The full mesh's density of states is within 3% of the converged one. There were 2 runs, in which the phonons' mesh, the k-points and the Fermi surface's mesh stood for supercells of the following widths. At 14, 27 and 81 Å, the softest phonons depended much on their interpolation, and λ was 0.84. The run at 16, 31 and 94 Å gave this result."]}, "run_times": {"this_property": ["r²SCAN single point, 2 runs (8 atoms): 2 s (5×5×5 k-mesh) and 7 s (11×11×11 k-mesh) on 4 vCPUs.", "r²SCAN relaxation (8 atoms, 500 k-points, 4 steps): 5 s on 4 vCPUs (Intel Xeon 6975P-C).", "r²SCAN DFPT electron–phonon coupling with its ground state, Boltzmann resistivity and Eliashberg equations, 2 runs (8 atoms): 8.1 min (6×6×6 k-mesh, 3×3×3 q-mesh, 18×18×18 fine k- and q-mesh) and 16 min (256 k-points, 32-point q-mesh, 6,912-point fine k- and q-mesh) on 16 vCPUs (Intel Xeon).", "Together these used 6.4 vCPU-hours."]}}